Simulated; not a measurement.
{"formula": "FeIr2", "space_group": "Cmcm", "property": "Bader charges", "method": {"name": "r²SCAN, with Bader's analysis of the density", "program": "our DFT code", "known_error": "In our tests on over 100 crystals, our DFT code's and VASP's mean charges of an element differed by 0.01 e in the median, and by about 0.3 e at most, in perchlorates, where our DFT code's match a calculation with all the electrons."}, "notes": ["Sites are numbered by element in the order of the structure's list, and are given only where an element's atoms differ by 0.05 e or more.", "A Bader charge is not an oxidation state: in a salt it's usually smaller, and in an alloy it also counts how the atoms share the space.", "Our own script averages the atoms' charges, and gives any maximum of the density on a bond between two like atoms of a non-metal or metalloid to those atoms.", "Electrons between the atoms, as in an electride, count as an atom's unless the density has a maximum there.", "The values leave out spin–orbit coupling.", "The remaining notes are on the crystal's structure and ground state.", "r²SCAN puts the magnetic metals Cr, Fe and Co too low in energy beside many of their compounds, so one that has been made can seem unstable, most of all where that element is among its competing phases.", "A non-collinear magnetic order, of which none was calculated, may be lower.", "r²SCAN can give a metal moments that are too large, or that the real one lacks, and can choose the wrong order."], "caution": "The crystal's structure or ground state is in some doubt; see the notes after the results.", "values": {"mean_charges_e": {"Fe": 0.74, "Ir": -0.37}, "charges_of_unlike_sites_e": {"Ir1": -0.45, "Ir2": -0.29}, "mean_basin_volumes_Å3": {"Fe": 9.5, "Ir": 15.6}}, "structure": {"cell": {"a": 2.724, "b": 13.809, "c": 4.331}, "sites": [["Fe", "4c", 0, 0.1082, 0.25], ["Ir", "4c", 0, 0.4422, 0.25], ["Ir", "4c", 0, 0.7738, 0.25]], "relaxed_in": "r²SCAN", "starting_structure": "a calculated one from the Alexandria database"}, "ground_state": {"method": "r²SCAN", "program": "our DFT code", "energy_above_hull_meV_per_atom": 96, "magnetic_order": "antiferromagnetic"}, "notes_on_the_results": {"notes": ["The remaining notes are on the crystal's structure and ground state.", "Another structure of this formula, one from Alexandria in space group C2/m, lies 46 meV per atom below the crystal.", "In its magnetic order, a distortion strains the crystal by up to 0.2% and shifts atoms by up to 0.02 Å, which is averaged out in the structure that is given."]}, "run_times": {"this_property": ["Our DFT code, r²SCAN single point with Bader charges (12 atoms, 640 k-points, spin-polarised): 38 s on 16 vCPUs (AMD EPYC)."]}}